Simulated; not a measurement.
{"property": "hyperfine couplings of a paramagnetic defect, as ESR and ENDOR would see them", "host": "α-quartz SiO₂", "formula": "SiO2", "defect": "Cr on a site of Si", "symbol": "Cr_Si", "charge": -2, "spin_S": "2", "method": "Every coupling is calculated by DFT, and not measured, in the plane-wave PAW program VASP 6.6.1 (a patched build), with the tensors as in Szász, Hornos, Marsman and Gali (Phys. Rev. B 88, 075202). Each is under its method's name: the screened hybrid HSE06; DD-PBE0, an unscreened hybrid with a share of 1/ε∞ = 0.417 of exact exchange (with ε∞ from r²SCAN in our DFT code); the meta-GGA r²SCAN; or the GGA PBEsol. With less exact exchange a trapped carrier tends to spread further. The cell has 144 sites, on r²SCAN's lattice from our DFT code, with the Γ point alone, a cutoff of 400 eV and the PAW files Cr_pv, O and Si_GW. The starting structure and the spin came from an earlier search over sites, shapes and spins, in r²SCAN and HSE06 in our DFT code. HSE06 relaxed it at that spin, aiming at forces under 0.05 eV/Å. Each method was then made self-consistent at that one structure and spin, from HSE06's orbitals. The contact term includes VASP's perturbative term for the core's polarisation at Cr and O, which VASP finds with a GGA's potential in every method. It leaves out the frozen core's polarisation at Si. No zero-field splitting is given, since this method can't give one for spins on heavier atoms or on separate anions. The calculation is scalar-relativistic, with no spin–orbit coupling, and so has no g shift and no orbital term. It has no vibrations either. Nuclear spins, moments and abundances are from EasySpin's table, after Stone (IAEA INDC(NDS)-0658 and 0650).", "lab_check": "For transition-metal guests' own nuclei, the method missed its check against 28 measured couplings: HSE06's median error in a coupling's size was 39%, with 8 within 30%. DD-PBE0's was 39%, r²SCAN's 51% and PBEsol's 48%. Even the 16 d³ and d⁵ ions of V to Fe, which have little orbital moment, were all too small in size in HSE06, by 30 to 57%. The 5 d⁷ and d⁸ ions of Co, Ni and Cu, whose orbital term is left out, were all too large, by 15 to 216%. For nuclei other than transition-metal guests' own, the method passed its check against 73 measured couplings of 45 centres: HSE06's median error in a coupling's size was 7%, with 65 within 30%. DD-PBE0's was 7%, r²SCAN's 10% and PBEsol's 19%. HSE06's median error in 16 measured quadrupole couplings' sizes was 8%, and 58 of 71 centres had the point group of their source's model. Signs weren't checked, and many of the measured values were read from abstracts or from others' tables. Another 8 measured centres have no finished calculation.", "known_error": "In tests in HSE06 on a few centres, the largest coupling of the atom with the most spin changed by up to 7% in a cell twice as large (5 centres, in SiC, AlN, Si₃N₄ and HfO₂), by up to 3% with a higher cutoff and finer grids (9 centres), and by under 1% when relaxed further (10). In the first two of those tests, weaker couplings changed by up to 11% and 6%. All of those were at the Γ point. For five more centres in smaller cells of InGaZnO₄, In₂O₃ and ZnO, three of them at a mean-value point, the higher cutoff and finer grids changed none by over 4%. In narrower gaps the spin reaches further, and the errors are larger: for Se⁺ in Si, in PBEsol, 512 sites on a mesh changed the nearest Si's coupling by about 20%, and a weaker one by over a factor of two. Each PAW file was tested on a few small radicals or free ions, against all-electron X2C in PySCF in the same functional, with the coupling's operator by our own code. Each isotope below has VASP's error in a for the worst test with s-like spin, and for the worst with pure p or d spin, whose a comes from polarisation alone, where there was such a test. Those errors are percentages of the all-electron HSE06 value, and a positive one lies on the side away from zero. With p or d spin, much of r²SCAN's and PBEsol's difference from HSE06 in a is this error in the core's treatment, so b and the atoms' spins compare the functionals more fairly. The field gradients weren't tested in that way. Quadrupole couplings of B, Zn, Ga, Ge and In may be somewhat off. Searching 47 defects again, with three times the random moves, found a state that was over 0.1 eV lower at 5 of their 154 stable charges (3%), all in oxides.", "definitions": "Couplings are for H = S·A·I, with the state's whole spin S, and include the sign of the isotope's magnetic moment. The isotropic part a is the contact term. The axial part b is half of the dipolar principal value of largest size, so an axial tensor has a + 2b along its axis and a − b across it. At g = 2, 28.0 MHz splits a line by 1 mT. Vzz is the electric field gradient's principal value of largest size, and η is |Vxx − Vyy|/|Vzz|. In the methods other than HSE06, b and Vzz are from the principal values whose axes lie nearest to HSE06's. An atom's spin is the net spin, in electrons, of all the space that is nearer to it than to any other atom, so a vacancy's is shared among its neighbours. The parts by angular momentum are those within its PAW sphere, which misses much of a diffuse orbital and can take in some of a neighbour's. Places are in Å from the defect's middle. They and the axes are in the Cartesian frame of the primitive cell below. A small v is a vacancy.", "notes": ["Spin lies in the d shell of Cr. Except in high-spin d⁵ and octahedral d³, the missing orbital term can change its couplings by up to a factor of three, or even their sign."], "structure_in_HSE06": {"in_words": "One Cr lies on a 4-fold site of Si, with 4 O at 1.97 to 1.98 Å.", "atoms_as_element_x_y_z_spin": ["Cr 0.00 0.00 0.00 3.68", "O -0.27 1.69 -0.98 0.06", "O 1.65 0.62 0.90 0.06", "O -0.99 -0.90 1.46 0.07", "O -0.29 -1.36 -1.41 0.07"]}, "spin_on_all_atoms_by_element": {"HSE06": {"Cr": 3.68, "O": 0.3, "Si": 0.02}, "DD-PBE0": {"Cr": 3.71, "O": 0.27, "Si": 0.02}, "r²SCAN": {"Cr": 3.63, "O": 0.34, "Si": 0.03}, "PBEsol": {"Cr": 3.57, "O": 0.39, "Si": 0.04}}, "isotopes": {"⁵³Cr": {"I": "3/2", "γ/2π_MHz/T": -2.411, "Q_barn": -0.15, "natural_abundance_percent": 9.501, "tests_on_radicals": {"with pure d spin": {"all_electron_a_in_HSE06_MHz": 62.9, "VASP's_error_percent": {"HSE06": 1, "r²SCAN": 27, "PBEsol": 7}}}}, "²⁹Si": {"I": "1/2", "γ/2π_MHz/T": -8.465, "natural_abundance_percent": 4.6832, "tests_on_radicals": {"with s-like spin": {"all_electron_a_in_HSE06_MHz": -416, "VASP's_error_percent": {"HSE06": 1, "r²SCAN": -5, "PBEsol": 2}}, "with pure p spin": {"all_electron_a_in_HSE06_MHz": -145, "VASP's_error_percent": {"HSE06": 3, "r²SCAN": -15, "PBEsol": 8}}, "VASP's_error_in_b_in_HSE06_percent": -1}}, "¹⁷O": {"I": "5/2", "γ/2π_MHz/T": -5.774, "Q_barn": -0.0256, "natural_abundance_percent": 0.038, "tests_on_radicals": {"with s-like spin": {"all_electron_a_in_HSE06_MHz": -275, "VASP's_error_percent": {"HSE06": 3, "r²SCAN": 15, "PBEsol": 6}}, "with pure p spin": {"all_electron_a_in_HSE06_MHz": -58.8, "VASP's_error_percent": {"HSE06": 5, "r²SCAN": 69, "PBEsol": 19}}, "VASP's_error_in_b_in_HSE06_percent": 2}}}, "about_the_shells": "No symmetry was imposed on the runs. The approximate point group has those of the crystal's operations that keep the nearby atoms within 0.07 Å (0.2 Å in a flexible network, if its bonds match), and the main spins and their couplings within 15%, in HSE06 or on a mesh if one was run. Spins and tensors are averaged over it, since the supercell and its k-point often have less symmetry than the defect. Where they split like nuclei by more than that, the group found is too low. A shell is the nuclei of one element that lie about as far from the defect's middle and whose principal values match within about 5% of the largest, by symmetry or by chance. Its values are their mean, and its place, neighbours and axis are those of one of them. Only the defect's own atoms, those with the most spin and the most strongly coupled are given, and none that lies nearly as close to the defect's image in the next cell. The values are for one frozen structure, whose spin can be gathered on fewer atoms than ESR finds. A real centre that hops or tunnels between like distortions shows their average, and one on another of the host's sites may differ.", "approximate_point_group": "C2", "shells": [{"nucleus": "⁵³Cr", "count": 1, "role": "the defect's own and the one with the most spin in HSE06", "place_Å": "0.00 0.00 0.00", "neighbours": "4 O at 1.97 to 1.98 Å", "spin_on_each_atom": {"HSE06": 3.679, "DD-PBE0": 3.713, "r²SCAN": 3.635, "PBEsol": 3.573}, "spin_in_its_sphere_in_HSE06": {"s": 0.045, "p": 0.039, "d": 3.523}, "isotropic_a_MHz": {"HSE06": 21.6, "DD-PBE0": 25.0, "r²SCAN": 15.0, "PBEsol": 15.4}, "core's_part_of_a_in_HSE06_MHz": 50.9, "axial_b_MHz": {"HSE06": -5.0, "DD-PBE0": -5.21, "r²SCAN": -4.63, "PBEsol": -4.42}, "principal_values_in_HSE06_MHz": [26.6, 26.5, 11.6], "axis_of_b_in_HSE06": "0.85 -0.49 -0.19", "quadrupole_coupling_eQVzz/h_MHz": {"HSE06": 9.06, "DD-PBE0": 10.6, "r²SCAN": 7.02, "PBEsol": 5.88}, "η_in_HSE06": 0.61}, {"nucleus": "²⁹Si", "count": 2, "place_Å": "-1.48 1.98 -1.91", "from_the_nearest_atom_with_the_most_spin_Å": 3.12, "neighbours": "4 O at 1.55 to 1.65 Å", "spin_on_each_atom": {"HSE06": 0.006, "DD-PBE0": 0.004, "r²SCAN": 0.006, "PBEsol": 0.008}, "spin_in_its_sphere_in_HSE06": {"s": 0.002, "p": 0.002, "d": 0.002}, "isotropic_a_MHz": {"HSE06": -3.61, "DD-PBE0": -3.14, "r²SCAN": -3.76, "PBEsol": -4.41}, "axial_b_MHz": {"HSE06": -0.55, "DD-PBE0": -0.55, "r²SCAN": -0.54, "PBEsol": -0.53}, "principal_values_in_HSE06_MHz": [-4.71, -3.26, -2.86], "axis_of_b_in_HSE06": "-0.52 0.64 -0.57"}, {"nucleus": "¹⁷O", "count": 2, "place_Å": "-0.99 -0.90 1.46", "from_the_nearest_atom_with_the_most_spin_Å": 1.98, "neighbours": "1 Si at 1.56 Å and 1 Cr at 1.98 Å", "spin_on_each_atom": {"HSE06": 0.065, "DD-PBE0": 0.06, "r²SCAN": 0.071, "PBEsol": 0.079}, "spin_in_its_sphere_in_HSE06": {"s": -0.001, "p": 0.017}, "isotropic_a_MHz": {"HSE06": 2.31, "DD-PBE0": 1.96, "r²SCAN": 0.59, "PBEsol": 3.38}, "core's_part_of_a_in_HSE06_MHz": 0.96, "axial_b_MHz": {"HSE06": 0.86, "DD-PBE0": 0.79, "r²SCAN": 1.03, "PBEsol": 1.06}, "principal_values_in_HSE06_MHz": [4.04, 2.27, 0.62], "quadrupole_coupling_eQVzz/h_MHz": {"HSE06": -3.07, "DD-PBE0": -3.1, "r²SCAN": -2.9, "PBEsol": -2.93}, "η_in_HSE06": 0.59}, {"nucleus": "¹⁷O", "count": 2, "place_Å": "-0.27 1.69 -0.98", "from_the_nearest_atom_with_the_most_spin_Å": 1.97, "neighbours": "1 Si at 1.55 Å and 1 Cr at 1.97 Å", "spin_on_each_atom": {"HSE06": 0.063, "DD-PBE0": 0.059, "r²SCAN": 0.069, "PBEsol": 0.076}, "spin_in_its_sphere_in_HSE06": {"p": 0.016}, "isotropic_a_MHz": {"HSE06": -0.9, "DD-PBE0": -0.94, "r²SCAN": -2.95, "PBEsol": -0.67}, "core's_part_of_a_in_HSE06_MHz": 0.82, "axial_b_MHz": {"HSE06": -0.87, "DD-PBE0": -0.82, "r²SCAN": -1.04, "PBEsol": -0.97}, "principal_values_in_HSE06_MHz": [-2.63, -0.79, 0.72], "quadrupole_coupling_eQVzz/h_MHz": {"HSE06": -2.41, "DD-PBE0": -2.43, "r²SCAN": -2.21, "PBEsol": -2.31}, "η_in_HSE06": 0.57}, {"nucleus": "²⁹Si", "count": 2, "place_Å": "0.79 -2.41 -1.81", "from_the_nearest_atom_with_the_most_spin_Å": 3.11, "neighbours": "4 O at 1.56 to 1.65 Å", "spin_on_each_atom": {"HSE06": 0.005, "DD-PBE0": 0.004, "r²SCAN": 0.006, "PBEsol": 0.008}, "spin_in_its_sphere_in_HSE06": {"p": 0.001, "d": 0.002}, "isotropic_a_MHz": {"HSE06": -0.51, "DD-PBE0": -0.52, "r²SCAN": -0.22, "PBEsol": -0.13}, "axial_b_MHz": {"HSE06": -0.54, "DD-PBE0": -0.54, "r²SCAN": -0.54, "PBEsol": -0.53}, "principal_values_in_HSE06_MHz": [-1.58, 0.17, -0.13], "axis_of_b_in_HSE06": "-0.18 0.72 0.67"}, {"nucleus": "¹⁷O", "count": 4, "place_Å": "2.53 0.65 -2.44", "from_the_nearest_atom_with_the_most_spin_Å": 3.57, "neighbours": "2 Si at 1.60 to 1.61 Å", "spin_on_each_atom": {"HSE06": 0.005, "DD-PBE0": 0.004, "r²SCAN": 0.007, "PBEsol": 0.009}, "spin_in_its_sphere_in_HSE06": {"p": 0.001}, "isotropic_a_MHz": {"HSE06": -0.48, "DD-PBE0": -0.32, "r²SCAN": -0.87, "PBEsol": -1.11}, "core's_part_of_a_in_HSE06_MHz": 0.03, "axial_b_MHz": {"HSE06": -0.27, "DD-PBE0": -0.27, "r²SCAN": -0.28, "PBEsol": -0.27}, "principal_values_in_HSE06_MHz": [-1.02, -0.22, -0.19], "axis_of_b_in_HSE06": "0.70 0.21 -0.69", "quadrupole_coupling_eQVzz/h_MHz": {"HSE06": -5.62, "DD-PBE0": -5.71, "r²SCAN": -5.38, "PBEsol": -5.35}, "η_in_HSE06": 0.14}, {"nucleus": "¹⁷O", "count": 2, "place_Å": "-0.96 2.61 -3.33", "from_the_nearest_atom_with_the_most_spin_Å": 4.34, "neighbours": "2 Si at 1.59 to 1.64 Å", "spin_on_each_atom": {"HSE06": 0.002, "DD-PBE0": 0.002, "r²SCAN": 0.003, "PBEsol": 0.003}, "spin_in_its_sphere_in_HSE06": {"p": 0.001}, "isotropic_a_MHz": {"HSE06": -0.6, "DD-PBE0": -0.46, "r²SCAN": -0.92, "PBEsol": -1.17}, "core's_part_of_a_in_HSE06_MHz": 0.03, "axial_b_MHz": {"HSE06": -0.17, "DD-PBE0": -0.16, "r²SCAN": -0.17, "PBEsol": -0.17}, "principal_values_in_HSE06_MHz": [-0.94, -0.45, -0.42], "axis_of_b_in_HSE06": "0.27 -0.54 0.80", "quadrupole_coupling_eQVzz/h_MHz": {"HSE06": -4.8, "DD-PBE0": -4.88, "r²SCAN": -4.58, "PBEsol": -4.54}, "η_in_HSE06": 0.47}, {"nucleus": "¹⁷O", "count": 2, "place_Å": "-2.43 0.74 -2.37", "from_the_nearest_atom_with_the_most_spin_Å": 3.47, "neighbours": "2 Si at 1.60 to 1.63 Å", "spin_on_each_atom": {"HSE06": 0.003, "DD-PBE0": 0.003, "r²SCAN": 0.004, "PBEsol": 0.006}, "spin_in_its_sphere_in_HSE06": {"p": 0.001}, "isotropic_a_MHz": {"HSE06": -0.13, "DD-PBE0": -0.04, "r²SCAN": -0.3, "PBEsol": -0.49}, "core's_part_of_a_in_HSE06_MHz": 0.03, "axial_b_MHz": {"HSE06": -0.27, "DD-PBE0": -0.26, "r²SCAN": -0.26, "PBEsol": -0.26}, "principal_values_in_HSE06_MHz": [-0.66, 0.15, 0.13], "axis_of_b_in_HSE06": "0.64 -0.26 0.73", "quadrupole_coupling_eQVzz/h_MHz": {"HSE06": -5.37, "DD-PBE0": -5.46, "r²SCAN": -5.15, "PBEsol": -5.11}, "η_in_HSE06": 0.34}], "agreement_between_methods": {"about": "Each is against HSE06. The overlap is 1 − Σ|s − s′|/Σ(|s| + |s′|) over all atoms, and is 1 where their spins are the same. The counts and the mean are over the shells above that have a principal value of 5 MHz or more in HSE06, and the mean is of the changes' sizes, in the principal value whose axis lies nearest to that of HSE06's largest.", "DD-PBE0": {"overlap_of_the_atoms'_spins": 0.99, "shells_with_the_same_sign_of_a": "1 of 1", "mean_change_in_the_largest_principal_value_percent": 13}, "r²SCAN": {"overlap_of_the_atoms'_spins": 0.99, "shells_with_the_same_sign_of_a": "1 of 1", "mean_change_in_the_largest_principal_value_percent": 26}, "PBEsol": {"overlap_of_the_atoms'_spins": 0.97, "shells_with_the_same_sign_of_a": "1 of 1", "mean_change_in_the_largest_principal_value_percent": 25}}, "host_crystal": {"space_group": "P3_221", "primitive_cell_Å": ["4.9192 0.0000 0.0000", "-2.4596 4.2602 0.0000", "0.0000 0.0000 5.4160"], "supercell_matrix": [[-2, 1, 0], [-2, -3, 0], [2, 1, 2]], "nearest_image_Å": 13}, "run_times": ["a rough start in PBEsol or PBEsol+U, an HSE06 relaxation, and the couplings in HSE06 and then in the three other methods, in VASP (144 atoms): 4,991 s on 16 vCPUs (AMD EPYC)."]}